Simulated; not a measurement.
{"series": "the W 4f line of W that is bonded to seven W and three O at an interface, from that of the W electrode there, by the stack", "what_changes": "the stack, and the atom's own place and strain", "about": "These values are gathered from the members' own records, and the series may have further members that aren't given here. A pair of members is compared in the methods that have both. The methods disagree on it if two put it in opposite orders, each by more than any stated margin, and it's otherwise too close to tell if one is within that margin. Signs are counted likewise. A percentage is null where the mean size is within the margin. Agreement between methods doesn't show that they're right.", "quantities": [{"quantity": "its shift, in eV", "methods_and_checks": ["XPS binding energies by ΔSCF in VASP 6.6.1, with plane waves to 420 eV and PAW potentials, in the meta-GGA r²SCAN, the meta-GGA LAK and the GGA PBEsol, each self-consistent. A binding energy is the total energy with one core electron taken from one atom, less the ground state's, with the atoms held. The valence electrons relax about the hole. The hole is spherical and has no spin, and the other core electrons are frozen, so there are no multiplets, spin–orbit splittings, satellites or widths. The structures were relaxed beforehand in our DFT code's r²SCAN. The runs have the one k-point (¼, ¼, 0), 0.2 eV of Gaussian smearing and no spin. The electron goes to the Fermi level, so the cell stays neutral. The hole's periodic images are removed by this study's own model of a Gaussian charge between grounded plates, with the oxide's calculated optical permittivity. The metal's electrons screen the hole, partly on its own atom, whose gain is counted in the bands within about 1 eV of the Fermi level. Holes are made only in the metal and within about 5.5 Å of it, since in so small a cell a further one and its images can pull the oxide's conduction band down to the Fermi level. Each binding energy is calculated as a difference from the same line in a gas, and put on an absolute scale by the measured W 4f₇/₂ at 37.92 eV in W(CO)₆ (as given in Chen, Lawrence Berkeley Laboratory preprint LBL-11443, 1980). A shift uses no measured value. Against measurements, this study's HSE06 values (r²SCAN's at metals) were off on average by 0.32 eV (28.4%) in 55 shifts of atoms at interfaces or defects (with the right sign in 50 of the 51 of 0.3 eV or more), 0.33 eV (12.1%) in 16 shifts between layers (with the right sign in 16 of the 16 of 0.3 eV or more) and 0.42 eV (42% of a typical shift of 1 eV) in 38 lines counted from another element's or from a metal's Fermi level. Our marks are 25% with nine right signs in ten for each of the first two groups, and 0.5 eV for the third. By those, the first misses. Without GeO₂'s values, whose miss led us to change Ge's PAW file, the first group was 0.29 eV (26.6%) off, and the first misses. 49 more measured values have no calculated one. A measured peak's assignment to a bonding is itself often inferred, and some were measured on another shell, as Ga's and Ge's 3d. Of the shifts in the first two groups, W's 3 were 0.08 eV (22%) off, too small. As a test of the frozen core, HSE06's shifts between gas molecules were set against all-electron ΔSCF in PySCF: W 4f was, in one shift, 0.20 eV (5%) too large. Each value is one atom's, in one small model, and atoms of one bonding differ by a few tenths of an eV in a glass. The core is frozen but for the hole."], "members": [{"member": "W4 in a stack of orthorhombic Hf₀.₅Zr₀.₅O₂ between W(001) electrodes with 6.0 more O per nm², in the electrode's outer plane at interface 2", "r²SCAN": 0.93, "LAK": 0.95, "PBEsol": 0.87}, {"member": "W5 in a stack of monoclinic HfO₂(010) between W(110) electrodes with 5.6 more O per nm², in the electrode's outer plane at interface 2", "r²SCAN": 0.58, "LAK": 0.58, "PBEsol": 0.56}], "agreement": {"margin": 0.1, "all methods": {"on_each_member's_sign": {"agree": 2, "disagree": 0}, "on_each_pair's_order": {"agree": 1, "disagree": 0}}, "LAK against r²SCAN": {"on_each_member's_sign": {"agree": 2, "disagree": 0}, "on_each_pair's_order": {"agree": 1, "disagree": 0}, "mean_difference": 0.01, "mean_absolute_difference_as_percent_of_the_mean_size": 1.3, "mean_absolute_difference_in_changes_between_members_as_percent_of_their_mean_size": 5.7}, "PBEsol against r²SCAN": {"on_each_member's_sign": {"agree": 2, "disagree": 0}, "on_each_pair's_order": {"agree": 1, "disagree": 0}, "mean_difference": -0.04, "mean_absolute_difference_as_percent_of_the_mean_size": 5.3, "mean_absolute_difference_in_changes_between_members_as_percent_of_their_mean_size": 11.4}}}]}